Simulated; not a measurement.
{"formula": "KAgC2", "space_group": "P4/mmm", "property": "refractive index and optical absorption", "method": {"name": "r²SCAN by independent particles, moved to HSE06's gap, without excitons, local fields, phonons or spin–orbit coupling", "program": "dft", "known_error": "In our tests on 54 crystals with direct gaps over 1.2 eV, it missed the refractive index measured below the gap by 3% on average, while Abbe numbers were about a quarter too high, and absorption near the edge was often only half the measured."}, "notes": ["Local fields, which are strong in a molecule or a molecular ion, would lower the index most along its bonds, and can halve the birefringence.", "The onsets share the error of HSE06's gap. In our tests on 80 compounds of Cu or Ag, HSE06 missed the measured gap by 0.35 eV on average, and was usually too narrow.", "The remaining notes are on the crystal's structure and ground state.", "In an intermetallic compound, boride, carbide or silicide of a transition metal, the gap in r²SCAN can be too wide as well as too narrow."], "structure": {"cell": {"a": 4.25, "c": 5.297}, "sites": [["K", "1a", 0, 0, 0], ["Ag", "1d", 0.5, 0.5, 0.5], ["C", "2h", 0.5, 0.5, 0.117]], "relaxed_in": "r²SCAN", "starting_structure": "a calculated one from the Materials Project"}, "values": {"refractive_index_at_long_wavelengths": 1.85, "electronic_permittivity": 3.42, "refractive_index_at_589_nm": 1.93, "refractive_index_at_589_nm_by_polarisation": {"across c": 1.75, "along c": 2.24}, "birefringence_at_long_wavelengths": 0.421, "birefringence_at_589_nm": 0.494, "abbe_number": 14, "onset_of_direct_absorption_at_1_per_μm_eV": 3.94, "onset_above_band_gap_eV": 0.62, "onset_of_direct_absorption_at_10_per_μm_eV": 3.98, "direct_absorption_at_589_nm_per_μm": 0, "efficiency_of_an_ideal_solar_cell_0.5_μm_thick_by_direct_absorption_percent": 0.1}, "ground_state": {"method": "r²SCAN", "program": "dft", "energy_above_hull_meV_per_atom": 346, "magnetic_order": "none"}, "notes_on_the_results": {"notes": ["Every transition is moved up by 0.81 eV, which makes the least direct gap 3.58 eV, as in HSE06. The band gap in HSE06 is 3.32 eV, and without phonons nothing is absorbed between the two.", "The transition across r²SCAN's least direct gap, at R, is forbidden or nearly so: its Kane energy 2|p|²/m is under 0.01 eV. The first transition at that point whose mean Kane energy is 1 eV or more lies 0.39 eV higher.", "Direct absorption that is under 1 per μm, but can still matter in a thick piece, begins at the least direct gap of 3.58 eV.", "Some polarisation reaches 1 per μm at 3.92 eV, and at 4.30 eV all of them do, a spread of 0.38 eV. By axis, it is first reached at 4.30 eV across c and 3.92 eV along c.", "Up to 11 eV, the mean ε₂, smoothed by 0.1 eV, has peaks of 4.3 at 4.6 eV and 2.8 at 8.3 eV."]}, "run_times": {"this_property": ["HSE06 single point with band energies (4 atoms, 108 k-points, bands at 4 k-points): 11 s on 16 vCPUs (Intel Xeon).", "r²SCAN single point with independent-particle optics (4 atoms, 192 k-points, 48-point k-mesh for the optics, 37 bands, k·p interpolation between the k-points): 31 s on 4 vCPUs (Intel Xeon).", "r²SCAN single point with independent-particle optics (4 atoms, 192 k-points, 1 k-point for the optics, 9 empty bands): 10 s on 4 vCPUs (Intel Xeon).", "Together these used 5.7 vCPU-minutes."]}}